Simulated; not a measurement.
{"formula": "CeZnSn", "space_group": "P6_3/mmc", "property": "electric field gradients and quadrupole couplings", "method": {"name": "r²SCAN", "program": "dft", "known_error": "In our tests on 74 crystals, none a known magnet or with a U, 83 quadrupole couplings lay typically 10% from the measured ones, but small ones can be far off, and in four salts with nearly degenerate d orbitals Fe's Mössbauer splittings were mostly 1.6 to 3 times too large."}, "notes": ["The gradients are for atoms at rest. Vzz is the tensor's principal value of largest size. A coupling is the size of eQVzz/h, for the isotope's tabulated quadrupole moment Q (Stone, IAEA, INDC(NDS)-0833, 2021). A site's number counts its element's sites in the structure's order.", "Spin–orbit coupling is left out, which can move the gradients at and beside Ce and Sn. In our tests it moved some heavy elements' by next to nothing, and Bi's in Bi₂Se₃ by over half.", "The remaining notes are on the crystal's structure and ground state.", "r²SCAN leaves the 4f electron of trivalent Ce at the Fermi level, which can make an insulator a metal. A partly filled 4f shell has several states in r²SCAN, and a calculation can end in one that is up to 0.1 eV per atom above the lowest.", "r²SCAN can give a metal moments that are too large, or that the real one lacks, and can choose the wrong order."], "caution": "Some of these results are doubtful; see the notes after them.", "values": {"sites": {"Ce1": {"Vzz_1e21_V_per_m2": null}, "Ce2": {"Vzz_1e21_V_per_m2": null}, "Zn": {"Vzz_1e21_V_per_m2": 1.65, "asymmetry": 0.01, "Vzz_axis": "along c", "isotope": "67Zn", "quadrupole_coupling_size_MHz": 4.87, "highest_NQR_line_MHz": 1.46}, "Sn": {"Vzz_1e21_V_per_m2": -6.92, "asymmetry": 0.0}}}, "structure": {"cell": {"a": 4.561, "c": 16.997}, "sites": [["Ce", "2a", 0, 0, 0], ["Ce", "2b", 0, 0, 0.25], ["Zn", "4f", "1/3", "2/3", 0.1582], ["Sn", "4f", "1/3", "2/3", 0.6173]], "relaxed_in": "r²SCAN", "starting_structure": "a calculated one from the Materials Project"}, "ground_state": {"method": "r²SCAN", "program": "dft", "energy_above_hull_meV_per_atom": 0, "magnetic_order": "antiferromagnetic", "kind_of_order_is_decided_in_this_method": false}, "notes_on_the_results": {"notes": ["In 10²¹ V/m², Vzz comes out as −0.3 (asymmetry 0.37) at Ce1 and +1.01 (asymmetry 0.22) at Ce2. That isn't given as a value, since the f shell may be partly filled, and this calculation can't be relied on for which of its orbitals are filled.", "At Sn, a coarser mesh of k-points may change the gradient by up to a quarter, or by 0.04 × 10²¹ V/m² where it is small.", "The gradients are those of the magnetic state, whose order, uneven filling of the orbitals or slight distortion can give a site a gradient or an asymmetry that the structure's symmetry forbids. Where it makes a site's atoms differ, the largest is given. Vzz runs from +1.59 to +1.65 at Zn and from −6.92 to −6.52 at Sn. An NQR line leaves out the hyperfine field of that order, which would split it.", "The remaining notes are on the crystal's structure and ground state.", "The magnetic order is undecided, since the lowest states are too close to rank with confidence.", "In its magnetic order, a distortion shifts atoms by up to 0.01 Å, which is averaged out in the structure that is given."]}, "run_times": {"this_property": ["r²SCAN single point with electric field gradients, 2 runs (24 atoms, spin-polarised): 14 min (160 k-points) and 19 min (324 k-points) on 16 vCPUs (AMD EPYC)."]}}